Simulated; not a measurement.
{"material": "amorphous Ge₄₉Sn₁₃Se₃₈", "family": "infrared chalcogenide glasses", "design": {"base": "Ge", "second": "Se", "second_percent": 38, "third": "Sn", "third_percent": 13, "fourth": null, "fourth_percent": 0}, "nominal_atomic_percent": {"Ge": 49.0, "Se": 38.0, "Sn": 13.0}, "method": "One cell of this glass, which learned potentials quenched from the melt and DFT then relaxed. One cell's values scatter about the glass's. The melts were cooled under a load, which was chosen to bring six trial glasses near their measured densities. So fast a quench leaves more disorder than a real glass has, and the composition may really crystallise or unmix. VASP then calculated the cells in r²SCAN+rVV10 at one k-point, without spin. A cell counts as relaxed if no force is over 0.15 eV/Å. A learned potential proposes how the ions follow a strain or a field, and directions in which it slides are pinned. That can leave one cell's modulus a fifth too high. The moduli are Voigt's averages, an upper bound. Neighbours are counted within 0.4 Å of the sum of their covalent radii but not across four-membered rings, and their means are over the atoms. The mean bond length averages each kind of bond's median. The formation energy is from the elements' crystals and molecules, whose runs had their own cutoff and k-meshes, with no correction. The electrons' responses are plain r²SCAN's. The spectrum is of independent electrons on a finer mesh, with the empty bands raised by HSE06's shift. Tauc's line is fitted where α is 100,000 to 400,000 per cm. The index is at 1550 nm, from that spectrum alone. The index leaves out the defects' absorption, below the Tauc gap or under 0.25 eV in r²SCAN. A nearly gapless cell's index can be a fifth from the others'.", "check_against_measurements": {"summary": "Against measurements on chalcogenide films and glasses, this method's mean error, and its root-mean-square error in a change, were: density 3% low and 4% (32 cases, and 1 with no value); Young's modulus 14% low and 20% (32 cases); index 7% high and 11% (18 cases); dielectric constant κ 4% high and 24% (8 cases, and 2 with no value); Tauc gap 22% low and 29% (27 cases). Over amorphous materials of all sorts, they were 1% high and 2% for 50 bond lengths, and 1% high and 13% for 53 coordination numbers. Between like materials the Tauc gap did no better than predicting no change. There were too few cases to judge dielectric constant κ. No formation energy or thermal conductivity was compared.", "properties": {"density": {"bar": "met", "least_change_taken_as_resolved": "10%"}, "Young's modulus": {"bar": "missed, with an error in a change of 20%, against a bar of 13% and 44% for predicting no change", "least_change_taken_as_resolved": "22%"}, "refractive index": {"bar": "missed, with an error in a change of 11%, against a bar of 3.5% and 22% for predicting no change", "least_change_taken_as_resolved": "13%"}, "mean bond length": {"bar": "missed, with an error in a change of 2.7% among films, against a bar of 2% and 22% for predicting no change", "least_change_taken_as_resolved": "4%"}, "mean coordination number": {"bar": "missed, with an error in a change of 13% (15% among films), against a bar of 10% and 69% for predicting no change", "least_change_taken_as_resolved": "17%"}}, "failed": {"Tauc gap, between like materials": "an error in a change of 29%, against a bar of 9% and 24% for predicting no change"}}, "atoms_in_the_cell": {"Ge": 49, "Se": 38, "Sn": 13}, "density_g_per_cm3": 5.203, "youngs_modulus_gpa": 44.167, "mean_coordination": 3.24, "mean_bond_length_angstrom": 2.545, "formation_energy_ev_per_atom": -0.112, "bulk_modulus_gpa": 31.201, "shear_modulus_gpa": 17.47, "failures": [], "structure_from_the_learned_potential": {"cubic_cell_side_angstrom": 13.766, "positions_angstrom": {"Ge": [[9.918, 8.693, 3.866], [9.053, 6.496, 3.182], [0.007, 12.408, 1.973], [3.337, 8.771, 6.198], [12.613, 5.3, 0.961], [4.217, 13.49, 5.564], [12.089, 3.864, 12.827], [0.319, 6.415, 4.876], [10.758, 0.69, 2.794], [0.723, 2.396, 2.453], [2.368, 5.324, 13.386], [1.836, 6.665, 2.976], [10.851, 4.888, 2.65], [6.222, 1.328, 5.711], [2.69, 11.799, 11.626], [12.201, 1.396, 12.832], [9.632, 12.363, 2.066], [6.396, 1.843, 0.448], [12.424, 11.038, 9.018], [1.127, 4.709, 1.652], [3.474, 13.416, 13.367], [11.407, 13.485, 4.947], [2.628, 12.818, 1.971], [11.065, 8.243, 6.044], [11.666, 11.11, 1.386], [13.534, 4.928, 11.093], [8.71, 10.883, 3.832], [11.535, 0.809, 7.268], [2.989, 12.027, 9.142], [9.512, 2.768, 2.6], [9.647, 11.964, 5.799], [10.595, 5.776, 6.47], [10.744, 10.326, 7.289], [12.783, 7.679, 0.145], [4.781, 11.841, 7.345], [8.761, 2.784, 0.196], [6.33, 10.462, 3.145], [7.998, 13.623, 6.699], [3.039, 3.54, 11.81], [1.052, 3.087, 6.722], [3.87, 7.118, 4.363], [6.029, 4.421, 2.711], [10.861, 4.578, 8.621], [9.755, 4.551, 12.445], [12.127, 4.964, 4.697], [4.236, 11.816, 3.7], [7.248, 2.428, 3.669], [8.911, 4.153, 10.154], [12.797, 0.865, 1.435]], "Se": [[12.367, 6.25, 9.467], [2.619, 1.159, 3.193], [6.0, 8.028, 3.624], [8.237, 6.295, 9.344], [0.929, 11.21, 7.944], [9.759, 1.002, 12.679], [0.968, 6.756, 12.044], [4.62, 3.268, 1.117], [2.542, 10.291, 4.488], [4.224, 6.689, 0.16], [0.383, 12.096, 12.095], [12.674, 2.789, 8.157], [1.614, 5.525, 6.687], [13.326, 2.824, 4.694], [5.694, 0.166, 12.623], [4.317, 6.873, 9.561], [6.677, 0.446, 2.384], [13.367, 12.208, 4.424], [2.855, 0.609, 8.956], [11.801, 8.919, 2.397], [2.036, 1.579, 12.892], [7.249, 9.345, 11.459], [9.319, 1.749, 7.389], [8.778, 9.637, 8.39], [13.461, 8.555, 5.752], [5.82, 2.901, 7.584], [5.544, 9.606, 6.785], [11.477, 13.243, 9.329], [1.058, 8.454, 1.598], [8.519, 5.367, 5.341], [5.358, 3.586, 11.305], [10.915, 10.912, 12.843], [3.046, 9.51, 12.03], [6.617, 12.816, 8.633], [1.588, 3.796, 9.928], [9.633, 6.763, 13.245], [4.538, 4.79, 4.669], [6.663, 10.142, 0.816]], "Sn": [[8.496, 11.525, 10.285], [6.055, 6.31, 11.523], [6.111, 5.628, 7.051], [9.688, 8.144, 10.818], [1.332, 8.186, 8.117], [4.969, 9.417, 9.85], [12.854, 9.666, 11.442], [3.644, 9.285, 0.871], [7.054, 6.711, 1.356], [1.636, 0.19, 6.512], [0.161, 0.74, 10.646], [8.284, 12.118, 13.478], [7.191, 1.995, 9.811]]}}, "structure_relaxed_by_dft": {"cubic_cell_side_angstrom": 13.726, "positions_angstrom": {"Ge": [[9.849, 8.633, 3.783], [8.961, 6.423, 3.154], [0.076, 12.227, 1.995], [3.313, 8.755, 6.129], [12.602, 5.323, 0.969], [4.291, 13.468, 5.591], [12.008, 3.879, 12.807], [0.396, 6.336, 4.865], [10.755, 0.671, 2.782], [0.666, 2.433, 2.52], [2.481, 5.008, 13.187], [1.877, 6.592, 2.917], [10.832, 4.889, 2.641], [6.213, 1.367, 5.757], [2.648, 11.731, 11.649], [12.165, 1.395, 12.819], [9.569, 12.328, 2.014], [6.377, 1.891, 0.43], [12.461, 11.019, 8.945], [1.173, 4.648, 1.566], [3.571, 13.321, 13.414], [11.37, 13.463, 4.953], [2.62, 13.014, 2.077], [11.058, 8.247, 5.955], [11.563, 11.083, 1.162], [13.402, 4.941, 11.054], [8.678, 10.839, 3.774], [11.481, 0.805, 7.243], [2.949, 11.935, 9.149], [9.489, 2.748, 2.661], [9.59, 11.932, 5.757], [10.597, 5.806, 6.439], [10.72, 10.307, 7.244], [12.876, 7.667, 0.112], [4.762, 11.805, 7.336], [8.719, 2.806, 0.272], [6.304, 10.478, 3.077], [7.964, 13.57, 6.684], [3.28, 3.144, 11.602], [1.03, 3.004, 6.726], [3.856, 7.105, 4.318], [5.891, 4.394, 2.753], [10.849, 4.603, 8.586], [9.67, 4.567, 12.488], [12.113, 4.979, 4.684], [4.277, 11.886, 3.666], [7.192, 2.451, 3.686], [8.862, 4.046, 10.205], [12.833, 0.782, 1.452]], "Se": [[12.263, 6.367, 9.478], [2.544, 1.332, 3.49], [6.009, 8.034, 3.626], [8.252, 6.206, 9.284], [0.928, 11.235, 7.727], [9.697, 1.04, 12.652], [0.986, 6.635, 12.083], [4.51, 3.179, 1.14], [2.579, 10.37, 4.472], [4.191, 6.613, 13.725], [0.327, 12.058, 12.211], [12.652, 2.74, 8.16], [1.517, 5.512, 6.834], [13.171, 2.801, 4.731], [5.754, 0.303, 12.467], [4.335, 6.676, 9.516], [6.63, 0.448, 2.387], [13.316, 12.178, 4.499], [2.849, 0.586, 8.984], [11.702, 8.966, 2.331], [1.95, 1.431, 13.033], [7.076, 9.419, 11.279], [9.276, 1.76, 7.321], [8.706, 9.658, 8.284], [13.47, 8.557, 5.551], [5.748, 2.836, 7.67], [5.529, 9.532, 6.782], [11.485, 13.211, 9.286], [1.043, 8.471, 1.664], [8.482, 5.424, 5.359], [6.083, 3.776, 11.447], [10.668, 10.575, 12.602], [2.843, 9.381, 11.891], [6.565, 12.82, 8.619], [1.411, 3.682, 9.962], [9.545, 6.838, 13.139], [4.426, 4.782, 4.694], [6.608, 10.157, 0.747]], "Sn": [[8.516, 11.56, 10.265], [6.255, 6.449, 11.484], [6.067, 5.674, 7.329], [9.665, 8.225, 10.74], [1.235, 8.232, 7.952], [4.794, 9.296, 9.746], [12.966, 9.674, 11.428], [3.579, 9.177, 0.738], [6.915, 6.636, 1.377], [1.655, 0.166, 6.425], [0.34, 0.864, 10.674], [8.186, 12.124, 13.395], [7.218, 1.893, 9.891]]}}, "run_times": ["melt and quench on a learned NEP in LAMMPS, and an anneal on PET-MAD-S 1.6, 6 runs (100 atoms): 1,205 to 1,293 s each on 4 vCPUs (AMD EPYC).", "r²SCAN+rVV10 relaxation in VASP, 6 runs (100 atoms): 621 to 1,909 s each on 16 vCPUs (AMD EPYC).", "r²SCAN response to a field in VASP, with no result: 6,407 s on 16 vCPUs (AMD EPYC).", "r²SCAN+rVV10 elastic constants in VASP, 6 runs (100 atoms): 615 to 1,274 s each on 16 vCPUs (AMD EPYC, Intel Xeon).", "HSE06 levels in VASP, 4 runs (100 atoms): 104 to 370 s each on 16 vCPUs (AMD EPYC, Intel Xeon).", "r²SCAN optical spectrum in VASP, 4 runs (100 atoms): 383 to 611 s each on 16 vCPUs (AMD EPYC).", "r²SCAN response to a field in VASP, 3 runs (100 atoms): 1,955 to 3,421 s each on 16 vCPUs (AMD EPYC).", "r²SCAN+rVV10 force constants in VASP, 3 runs (100 atoms): 428 to 676 s each on 16 vCPUs (AMD EPYC)."]}